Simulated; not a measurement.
{"molecule": "GaMe(NCO)", "what": "The cross section and rate for the ionisation of (isocyanato)(methyl)gallium by electrons, with its polarisability, in the gas", "formula": "C2H3GaNO", "ligands": {"Me": "methyl", "NCO": "isocyanato"}, "about": "Each species is calculated as one molecule in vacuum, in its lowest form found. Molecules are chosen to fill series, and some have never been made.", "series": ["The ions of MMe(NCO), in the gas", "The ions of GaMeX, in the gas", "The ions of GaMeₙ(NCO), in the gas", "The ions of GaMe₂₋ₙ(NCO)ₙ, in the gas"], "method": {"structure": "The lowest form found of the neutral, a doublet, from starts that the learned potential OrbMol-v2 proposed. It was relaxed in ωB97X-D3(BJ), in PySCF.", "cross_section": "The binary-encounter-Bethe (BEB) model of Kim and Rudd (Phys. Rev. A 50, 3954), a formula with no fitted constant, on the binding and kinetic energies of Hartree–Fock orbitals from PySCF 2.15.1. Those are in def2-TZVP. The level with the largest share (99%) of the orbital that ωB97X-D3(BJ)'s ion lacks is moved to ωB97M-V's vertical ionisation energy, as is any that lies above that, and the others keep Hartree–Fock's energies, which are often too deep. The rates depend strongly on those levels, so they're rougher than the peak. It's the total over all the ions that a collision gives, but leaves out excitation followed by autoionisation. Orbitals of like energies are listed together. Atoms beyond Ne have that basis uncontracted, and SBKJC core potentials, after Huo and Kim (Chem. Phys. Lett. 319, 576). Ionisation from those cores is left out.", "on_G₀W₀'s_levels": "The same sum, on ωB97X-D3(BJ)'s orbitals in that basis, with their binding energies from PySCF's G₀W₀ (density-fitted, by analytic continuation), and with no level moved. Each estimates a band of the photoelectron spectrum, without spin–orbit coupling, though beyond about 20 eV a real band often breaks up into satellites. Levels that DFT puts deeper than 40 eV only keep DFT's energies, and are marked so. A level's make-up is Löwdin's, in the free atoms' orbitals. Each spin has levels of its own, which only roughly stand for the ion's multiplets.", "dipole_and_polarisability": "ωB97M-V without its VV10 term, in PySCF, with all electrons in x2c-TZVPPall and diffuse functions. The polarisability is the electronic part alone, from the dipole in small static fields."}, "checks_against_measurements": ["On 13 measured peak cross sections of main-group molecules (etchants, CO2 and halides of Si, Ga, Ge and Sn), BEB on Hartree–Fock's levels is off by a mean of 1.54 Å² (20.6%), and it misses the limits that were set beforehand (20% in values, 50% in their differences, and 85% of those with the right sign). Its mean signed error is -9.8%, and its largest is 3.71 Å². Its differences between related molecules are 38% off, and 10 of the 11 that are clearly not zero have the right sign. On those 13, BEB on G₀W₀'s levels is off by 22.7%, and misses the limits too. On 7 more (alcohols, oxides of nitrogen and C2H2), which are too few to judge, the two are off by 12.5% and 20.6%, or 16.1% and 19.5% with a rough value for SiMe4.", "The rates, and the cross sections away from the peak, aren't checked.", "On 240 measured photoelectron bands up to 20 eV, of 50 small closed-shell molecules with no metal (matched in order), G₀W₀ is off by a mean of 0.24 eV (1.6%) and at most 1.0 eV, which passes the limit of 3% that was set beforehand. On 58 measured first bands of closed shells, many with heavy atoms, G₀W₀ is off by a mean of 0.15 eV (1.3%) and at most 0.5 eV, which passes the limit of 3% that was set beforehand. Radicals' aren't checked.", "On 16 measured polarisabilities (of hydrides, halides, three metallocenes and OsO4), ωB97M-V is off by a mean of 0.31 Å³ (3.6%), which passes the limit of 6% that was set beforehand, as do its trends. It had no case like this one, so this counts as unchecked."], "vertical_ionisation_energy_eV": {"ωB97M-V": 8.01, "PBE0-D3(BJ)": 8.0, "r²SCAN-D4": 8.02, "B2GP-PLYP-D3(BJ)": 7.96, "CCSD(T)": 7.99}, "Hartree–Fock_orbitals_[binding_eV,kinetic_eV,electrons]": [[8.6, 29.1, 1, "moved to the ionisation energy"], [11.7, 42.3, 1], [11.7, 49.6, 2], [12.2, 39.7, 1], [12.2, 46.9, 1], [13.5, 35.5, 1], [15.5, 26.5, 4], [17.0, 46.9, 4], [18.6, 56.7, 2], [20.0, 64.6, 2], [25.3, 35.8, 1], [25.9, 38.1, 1], [32.1, 284.9, 2], [32.5, 347.6, 8], [33.6, 135.4, 2], [39.2, 74.9, 2], [123.6, 166.7, 6], [179.6, 88.6, 2], [307.6, 435.9, 4], [423.4, 601.8, 2], [560.2, 794.4, 2]], "BEB_cross_section_Å²": {"10 eV": 0.241, "12 eV": 0.501, "15 eV": 1.34, "20 eV": 3.23, "30 eV": 6.27, "50 eV": 9.01, "70 eV": 9.79, "100 eV": 9.78, "200 eV": 8.16, "500 eV": 5.11, "1000 eV": 3.22}, "its_peak": {"eV": 83, "Å²": 9.88}, "BEB_rate_coefficient_for_Maxwellian_electrons_m³_per_s": {"kT = 2 eV": {"value": 3.2e-16, "with_the_methods'_highest_and_lowest_ionisation_energies": [3.2e-16, 3.3e-16]}, "kT = 3 eV": {"value": 2.1e-15, "with_the_methods'_highest_and_lowest_ionisation_energies": [2.1e-15, 2.1e-15]}, "kT = 5 eV": {"value": 1.2e-14, "with_the_methods'_highest_and_lowest_ionisation_energies": [1.2e-14, 1.3e-14]}, "kT = 10 eV": {"value": 6.4e-14, "with_the_methods'_highest_and_lowest_ionisation_energies": [6.4e-14, 6.4e-14]}}, "on_G₀W₀'s_levels": {"G₀W₀_levels_[binding_eV,kinetic_eV,electrons,make-up]": [[8.1, 33.1, 1, "33% Ga 4p, 29% Ga 4s"], [10.9, 52.5, 3, "54% N 2p, 37% O 2p"], [11.3, 50.2, 1, "47% N 2p, 35% O 2p"], [11.7, 39.1, 1, "46% C 2p, 20% Ga 4s"], [12.5, 41.0, 1, "45% C 2p"], [14.7, 27.6, 4, "58% C 2p, 36% H 1s"], [15.4, 46.7, 4, "41% O 2p, 37% C 2p"], [16.5, 63.8, 2, "54% O 2p"], [17.5, 59.5, 2, "34% N 2p"], [22.6, 47.1, 2, "48% C 2s, 36% H 1s"], [26.7, 347.4, 10, "98% Ga 3d"], [28.2, 70.0, 2, "44% N 2s, 25% C 2p"], [33.3, 76.1, 2, "55% O 2s"], [105.6, 165.6, 6, "100% Ga 3p", "DFT's"], [156.5, 87.9, 2, "99% Ga 3s", "DFT's"], [281.2, 435.4, 4, "99% C 1s", "DFT's"], [392.1, 601.3, 2, "100% N 1s", "DFT's"], [523.7, 793.7, 2, "100% O 1s", "DFT's"]], "BEB_cross_section_Å²": {"10 eV": 0.199, "12 eV": 0.576, "15 eV": 1.54, "20 eV": 3.85, "30 eV": 7.21, "50 eV": 10.2, "70 eV": 11.0, "100 eV": 11.0, "200 eV": 9.16, "500 eV": 5.73, "1000 eV": 3.61}, "its_peak": {"eV": 82, "Å²": 11.1}, "BEB_rate_coefficient_for_Maxwellian_electrons_m³_per_s": {"kT = 2 eV": 3.3e-16, "kT = 3 eV": 2.4e-15, "kT = 5 eV": 1.4e-14, "kT = 10 eV": 7.4e-14}, "agreement": "Its first level, at 8.15 eV, is 2% above ωB97M-V's vertical ionisation energy. Its peak is 13% above that on Hartree–Fock's levels, and its rate at kT = 3 eV is 12% above theirs."}, "in_ωB97M-V": {"dipole_moment_D": 3.6, "mean_polarisability_Å³": 10.6}, "atoms_in_ωB97X-D3(BJ)_Å": "Ga 0.000 0.000 0.000; C 1.508 -0.754 -1.055; H 1.855 -1.707 -0.661; H 1.163 -0.878 -2.085; H 2.321 -0.024 -1.041; O -2.240 3.333 -0.305; C -1.450 2.483 -0.461; N -0.619 1.637 -0.665", "run_times": ["ωB97X-D3(BJ) relaxations of a neutral species, with its vibrations, and its single points in four functionals and with spin–orbit coupling, and its ions at that structure, its Hartree–Fock orbitals and its dipole in small fields, in PySCF (8 atoms): 882 s on 4 vCPUs (Intel Xeon).", "ωB97X-D3(BJ) single points of a neutral and its cation, with the neutral's Hartree–Fock orbitals and G0W0 levels, in PySCF (8 atoms): 90 s on 4 vCPUs (AMD EPYC)."]}